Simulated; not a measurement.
{"formula": "AuNpCl6", "space_group": "P-1", "property": "effective masses", "method": {"name": "r²SCAN+rVV10 without spin–orbit coupling or phonons, as the bare bands' conductivity masses, averaged over each edge's carriers at 300 K", "program": "The DFT code and BoltzTraP2 26.3.1"}, "notes": ["A carrier's mass is the harmonic mean over directions.", "The distance to the next band is the least at one k-point, among the states within 0.1 eV of the edge.", "The moments are held in their order, which a real crystal may have lost at 300 K. Another order, even of nearly the same energy, can halve or double a heavy mass.", "Values are capped at 50 mₑ. A heavier mass is only rough, and the interpolation's noise can make it far too light.", "In reality an actinide's 5f bands are much changed by spin–orbit coupling and by correlation, which are left out, so the figures for any edge that is made of them are only a rough guide.", "The remaining notes are on the crystal's structure and ground state.", "A partly filled 5f shell has several states in r²SCAN, and a calculation can end in one that is up to 0.1 eV per atom above the lowest, with another gap and another ranking of the magnetic orders.", "The ground state's moments on neptunium are the spins alone, without the orbital moments that spin–orbit coupling brings. The real moments on neptunium, and their order, may be quite different, or they may vanish.", "r²SCAN puts the filled 5f levels of neptunium too high and the empty ones too low, so the real gap may be much wider than r²SCAN's, as it was by 1.5 to 2 eV in our tests of three dioxides.", "With spin–orbit coupling a gap in r²SCAN+rVV10 is usually too narrow, so it needn't be nearer the real one than the gap without.", "r²SCAN+rVV10 can choose the wrong magnetic order, or give one to a crystal that really has none."], "caution": "Some of these results are doubtful; see the notes after them.", "values": {"electron_mass_mₑ": "over 50", "electron_masses_by_direction_mₑ": {"at 15° from a": 26, "at 17° from [110]": "over 50", "normal to the ab plane": "over 50"}, "electron_density_of_states_mass_mₑ": 17, "effective_density_of_conduction_states_at_300_K_per_cm3": 1.7e+21, "distance_to_the_next_conduction_band_of_its_spin_eV": 0.18, "hole_mass_mₑ": 6.3, "hole_masses_by_direction_mₑ": {"at 19° from [110]": 2.7, "at 16° from b": 11, "normal to the ab plane": 49}, "hole_density_of_states_mass_mₑ": 7.5, "effective_density_of_valence_states_at_300_K_per_cm3": 5.2e+20, "distance_to_the_next_valence_band_of_its_spin_eV": 0.01}, "structure": {"cell": {"a": 6.206, "b": 6.454, "c": 8.018, "alpha": 87.76, "beta": 129.12, "gamma": 113.1}, "sites": [["Au", "1a", 0, 0, 0], ["Np", "1e", 0.5, 0.5, 0], ["Cl", "2i", -0.0725, 0.1236, 0.7043], ["Cl", "2i", 0.24, 0.7318, 0.7722], ["Cl", "2i", 0.4286, 0.5828, 0.2562]], "relaxed_in": "r²SCAN+rVV10", "starting_structure": "a calculated one from the Alexandria database"}, "ground_state": {"method": "r²SCAN+rVV10", "program": "dft", "energy_above_hull_meV_per_atom": 77, "magnetic_order": "antiferromagnetic"}, "notes_on_the_results": {"notes": ["Electrons: 25.7 mₑ at 15° from a, 120 at 17° from [110] and 20000 normal to the ab plane, with a harmonic mean of 63. Their density-of-states mass, with all bands and valleys, is 16.6 mₑ. At the edge's own wavevector, the next band of its spin lies 0.26 eV higher. Among the states within 0.1 eV of the edge, that vertical distance falls to about 0.18 eV.", "The gap of these bands, 0.99 eV, is well under HSE06's, 1.93, so their edges may be other states than the real ones, or have other shapes.", "The magnetic cell is twice as large as the crystal's primitive cell. That folds the bands, so the next band can be the same one, brought from another wavevector.", "The remaining notes are on the crystal's structure and ground state.", "The crystal's relaxation moved far from the starting structure."], "on_the_method": {"known_error": "We have no test on magnets or on bands as narrow as its electrons' and holes', whose masses depend strongly on the functional, and whose real carriers often hop as small polarons."}}, "run_times": {"this_property": ["r²SCAN+rVV10 single point with band energies, 6 runs (16 atoms, 108 k-points, spin-polarised): from 67 s to 9.0 min (both of those: bands at 64 k-points) on 16 vCPUs, summing to 22 min.", "BoltzTraP2, band interpolation and Boltzmann transport (16 atoms, 18 bands, 593 irreducible k-points): 8 s on 4 vCPUs (AMD EPYC).", "Together these used 5.9 vCPU-hours."]}}